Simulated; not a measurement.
{"formula": "Cs2KMo3F12", "space_group": "R-3m", "property": "a calculation that gave no result", "of": {"calculation": "magnetocrystalline anisotropy", "settings": {"functional": "r2SCAN", "self-consistent": false}}, "method": {"name": "magnetocrystalline anisotropy, for the crystal as relaxed in r²SCAN+U (U = 2.7 eV on Mo)", "program": "dft"}, "notes": ["The remaining notes are on the crystal's structure and ground state.", "The gap in r²SCAN+U may be too narrow, but a U on Mo or W can also open a gap in a crystal that is really a metal.", "r²SCAN+U can choose the wrong magnetic order, or give one to a crystal that really has none."], "caution": "The crystal's structure or ground state is in some doubt; see the notes after the results.", "structure": {"cell": {"a": 7.824, "c": 19.1}, "sites": [["Cs", "6c", 0, 0, 0.3808], ["K", "3a", 0, 0, 0], ["Mo", "9d", 0.5, 0, 0.5], ["F", "18h", 0.1324, 0.8676, 0.1542], ["F", "18h", 0.1538, 0.8462, 0.7277]], "relaxed_in": "r²SCAN+U (U = 2.7 eV on Mo)", "starting_structure": "a calculated one from the Alexandria database"}, "ground_state": {"method": "r²SCAN+U", "program": "dft", "energy_above_hull_meV_per_atom": 10, "magnetic_order": "ferrimagnetic", "kind_of_order_is_decided_in_this_method": false}, "notes_on_the_results": {"notes": ["The anisotropy is not settled, since second variation couldn't be solved, and self-consistent runs alone aren't made for an order of so low a symmetry. The finest k-mesh has 27 points, with a smearing of 0.05 eV.", "The remaining notes are on the crystal's structure and ground state.", "The magnetic order is undecided, since the lowest states are too close to rank with confidence.", "The gap depends on the order: in r²SCAN+U and on the same k-points, another state, with opposed spins and no net moment, has a gap that is 0.33 eV wider."]}, "run_times": {"this_calculation": ["r²SCAN single point with force-theorem magnetic anisotropy, stopped by an error (18 atoms, 3×3×3 k-mesh, spin-polarised): 18 s on 16 vCPUs (AMD EPYC).", "r²SCAN single point (18 atoms, 3×3×3 k-mesh, spin-polarised): 44 s on 4 vCPUs (Intel Xeon).", "pymatgen, Ewald sums of magnetic dipoles: 1 s on 4 vCPUs (AMD EPYC).", "Together these used 7.8 vCPU-minutes."]}}